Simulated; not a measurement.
{"formula": "Sr3Th2UN6", "space_group": "C2/m", "property": "magnetic ground state among collinear orders", "method": {"name": "r²SCAN", "program": "dft", "known_error": "On compounds of Ce, Yb and the actinides in our tests, it told rightly whether a magnet has a net moment or is an antiferromagnet in 29 of 41, and gave moments to 30 of 43 that have no magnetic order. Its competing phases and elements may have used any of our builds. Put on one zero, their energies agreed within 0.13 meV per atom in nine of ten, but about one magnetic run in fifty ended in another state."}, "notes": ["The moments are spins alone, and a site's is that within a sphere whose radius is about 0.4 of its atom's shortest bond.", "The values with spin–orbit coupling rest on a further run, with no atom moved and the spins started along c. All the others leave it out. A small change in an actinide's spin doesn't show that the coupling matters little.", "A partly filled 5f shell has several states in r²SCAN, and a calculation can end in one that is up to 0.1 eV per atom above the lowest, with another gap and another ranking of the magnetic orders. In our tests, r²SCAN's volumes for metals with moments on uranium ran from 4% too small to 7% too large. In our tests against measurement, r²SCAN bound U₂N₃ too strongly, by 0.12 to 0.15 eV per atom, though it had UN's formation energy right.", "The moments on uranium are the spins alone, without the orbital moment, which opposes the spin and is usually as large or larger. The real moments on uranium, and their order, may be quite different, and in many such metals they vanish.", "r²SCAN can give a metal moments that are too large, or that the real one lacks, and can choose the wrong order."], "caution": "Some of these results are doubtful; see the notes after them.", "values": {"magnetic_order": "antiferromagnetic", "kind_of_order_is_decided_in_this_method": false, "net_moment_μB_per_formula_unit": 0.0, "site_moments_μB": {"U": [0.93, -0.93]}, "with_spin_orbit": {"sizes_of_spin_moments_μB": {"U": 0.85}}, "without_it_on_the_same_k_points": {"sizes_of_spin_moments_μB": {"U": 0.94}}, "list_of_orders": [{"order": "the ground state's order (spins opposed in none of the U–U pairs at 6.35 Å, all at 6.38 Å and all at 7.36 Å)", "energy_meV_per_magnetic_atom": -1.9}, {"order": "parallel spins", "energy_meV_per_magnetic_atom": 0}, {"order": "spins opposed in 2/3 of the U–U pairs at 6.35 Å, none at 6.38 Å and all at 7.36 Å", "energy_meV_per_magnetic_atom": 1.4}, {"order": "spins opposed in 2/3 of the U–U pairs at 6.35 Å, all at 6.38 Å and all at 7.36 Å", "energy_meV_per_magnetic_atom": 2.5}]}, "structure": {"cell": {"a": 6.347, "b": 10.993, "c": 6.379, "beta": 109.38}, "sites": [["Sr", "2a", 0, 0, 0], ["Sr", "4g", 0, 0.3353, 0], ["Th", "4h", 0, 0.1668, 0.5], ["U", "2d", 0, 0.5, 0.5], ["N", "4i", 0.2545, 0, 0.7021], ["N", "8j", 0.2239, 0.3437, 0.7025]], "relaxed_in": "r²SCAN", "starting_structure": "a calculated one from the Alexandria database"}, "ground_state": {"method": "r²SCAN", "program": "dft", "energy_above_hull_meV_per_atom": 0}, "notes_on_the_results": {"notes": ["By their coarse meshes of k-points, the list's energies can be several meV off.", "The magnetic order is undecided, since the lowest states are too close to rank with confidence. One of them has a net moment of 1.1 μB per formula unit, and the values are for another. Spins are parallel out to 6.35 Å, and opposed in all of the U–U pairs at 6.38 Å and in all at 7.36 Å. The spins form alternating (001) layers, 6.0 Å apart. With its spins parallel, the net moment is 1.07 μB per formula unit, which counts the spin outside the spheres too.", "This is the lowest state found from seven collinear starts. The list's distances and energies, per U, are from rougher runs with fewer k-points, on the structure relaxed from parallel spins. With the full k-points, and relaxed only where that promised a gain, this state lies 0.4 meV per U below parallel spins. Relaxing this order promised next to no gain, so its structure is the one to which the parallel start relaxed. The list leaves out further states, from +4.3 up.", "The ground state's Fermi level lies about 0.6 eV above a gap of about 0.4 eV, with 2 electrons between them for every 24 atoms. DFT can miss strong correlation in the 5f bands of uranium, so the real states at the Fermi level may be quite different."]}}